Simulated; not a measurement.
{"formula": "LaMnGa4", "space_group": "Pmma", "property": "electric field gradients and quadrupole couplings", "method": {"name": "r²SCAN", "program": "dft", "known_error": "In our tests on 74 crystals, none a known magnet or with a U, 83 quadrupole couplings lay typically 10% from the measured ones, but small ones can be far off, and in four salts with nearly degenerate d orbitals Fe's Mössbauer splittings were mostly 1.6 to 3 times too large."}, "notes": ["The gradients are for atoms at rest. Vzz is the tensor's principal value of largest size. A coupling is the size of eQVzz/h, for the isotope's tabulated quadrupole moment Q (Stone, IAEA, INDC(NDS)-0833, 2021). A site's number counts its element's sites in the structure's order.", "The gradients are those of the magnetic state, whose order, uneven filling of the orbitals or slight distortion can give a site a gradient or an asymmetry that the structure's symmetry forbids. Where it makes a site's atoms differ, the largest is given. An NQR line leaves out the hyperfine field of that order, which would split it.", "The remaining notes are on the crystal's structure and ground state.", "r²SCAN can give a metal moments that are too large, or that the real one lacks, and can choose the wrong order."], "caution": "Some of these results are doubtful; see the notes after them.", "structure": {"cell": {"a": 7.694, "b": 4.177, "c": 7.119}, "sites": [["La", "2e", 0.25, 0, 0.3651], ["Mn", "2e", 0.25, 0, 0.799], ["Ga", "2a", 0, 0, 0], ["Ga", "2f", 0.25, 0.5, 0.038], ["Ga", "4j", 0.0709, 0.5, 0.6836]], "relaxed_in": "r²SCAN", "starting_structure": "a calculated one from the Alexandria database"}, "values": {"sites": {"La": {"Vzz_1e21_V_per_m2": 2.0, "asymmetry": 0.8, "isotope": "139La", "quadrupole_coupling_size_MHz": 9.98, "highest_NQR_line_MHz": 1.99}, "Mn": {"Vzz_1e21_V_per_m2": 1.79, "asymmetry": 0.96, "isotope": "55Mn", "quadrupole_coupling_size_MHz": 14.3, "highest_NQR_line_MHz": 3.8}, "Ga1": {"Vzz_1e21_V_per_m2": -11.3, "asymmetry": 0.49, "Vzz_axis": "towards a neighbouring Mn", "isotope": "69Ga", "quadrupole_coupling_size_MHz": 46.8, "highest_NQR_line_MHz": 24.3}, "Ga2": {"Vzz_1e21_V_per_m2": 7.75, "asymmetry": 0.17, "Vzz_axis": "along a", "isotope": "69Ga", "quadrupole_coupling_size_MHz": 32.0, "highest_NQR_line_MHz": 16.1}, "Ga3": {"Vzz_1e21_V_per_m2": -7.45, "asymmetry": 0.8, "Vzz_axis": "along b", "isotope": "69Ga", "quadrupole_coupling_size_MHz": 30.8, "highest_NQR_line_MHz": 17.0}}}, "ground_state": {"method": "r²SCAN", "program": "dft", "energy_above_hull_meV_per_atom": 116, "magnetic_order": "antiferromagnetic"}, "notes_on_the_results": {"notes": ["By Löwdin's projections, Ga1's p orbital along the axis of Vzz holds 0.82 electrons, and the two across it 0.63 each on average; Ga2's p orbital along the axis of Vzz holds 0.56 electrons, and the two across it 0.74 each on average; Ga3's p orbital along the axis of Vzz holds 0.86 electrons, and the two across it 0.67 each on average. These counts move charge from anions to cations, so they compare only between sites with like neighbours, and to about 0.03 electron. In our tests an imbalance of under 0.2 electron followed the gradient poorly.", "At La and Mn, a coarser mesh of k-points may change the gradient by up to a quarter, or by 0.04 × 10²¹ V/m² where it is small.", "Where the asymmetry is near 1, Vzz's sign and axis say little."]}, "run_times": {"this_property": ["r²SCAN single point with electric field gradients, 2 runs (12 atoms, spin-polarised): 55 s (400 k-points) and 2.4 min (792 k-points) on 16 vCPUs (Intel Xeon).", "r²SCAN single point (12 atoms, 400 k-points, spin-polarised): 74 s on 16 vCPUs (Intel Xeon).", "Together these used 72 vCPU-minutes."]}}